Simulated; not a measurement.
{"formula": "SmCu4Ag", "space_group": "F-43m", "property": "surface energy and work function", "of": {"face": "(1 1 1)", "terminations": ["Ag, with Cu at 0.50 Å beneath it as cut", "3 Cu, with Sm at 1.55 Å beneath it as cut"]}, "method": {"name": "r²SCAN on a slab", "program": "our DFT code", "known_error": "In our r²SCAN tests, work functions were 0.2 eV too low on average and up to 0.7 (37 faces of 16 crystals), and five elements' mean surface energies within 21% of measurement; compounds' are untested."}, "notes": ["The surface stress is rough: in our test on one face of a metal, it went from 0.8 to 1.9 N/m with the mesh and the thickness.", "The cut breaks 27.2 Cu–Ag (2.96 Å), 13.6 Cu–Cu (2.49 Å), 13.6 Sm–Cu (2.96 Å) and 4.5 Sm–Ag (3.09 Å) bonds per nm², for the two new faces together.", "The slab's two sides differ, so its energy and stress are their means, and any pair of numbers is in the order of the terminations.", "The slab is bare and stoichiometric. A learned potential (PET-OMat) chose its cut and starting positions, from which r²SCAN relaxed it, with its middle held. A reconstruction may have been missed, and no other thickness was tried.", "The remaining notes are on the crystal's structure and ground state.", "Sm is calculated as trivalent, with its 4f electrons held in the core, so their moment and levels are left out. Its PAW file is pslibrary's, regenerated with an added f projector that was set by agreement with VASP."], "structure": {"cell": {"a": 7.137}, "sites": [["Sm", "4a", 0, 0, 0], ["Cu", "16e", 0.6234, 0.6234, 0.6234], ["Ag", "4c", 0.25, 0.25, 0.25]], "relaxed_in": "r²SCAN", "starting_structure": "a calculated one from the Materials Project", "slab": {"atoms": 24, "thickness_A": 16.5, "surface_cell": {"a": 5.05, "b": 5.05, "gamma": 120.0}}}, "values": {"mean_surface_energy_J_per_m2": 1.47, "work_function_eV": [4.3, 4.69], "mean_tensile_surface_stress_averaged_over_directions_N_per_m": 0.7, "outer_atoms_move_out_from_slab_middle_A": [{"Ag": -0.18}, {"Cu": -0.05}]}, "ground_state": {"method": "r²SCAN", "program": "our DFT code", "energy_above_hull_meV_per_atom": 0, "magnetic_order_without_4f_moments": "none"}, "notes_on_the_results": {"notes": ["Another cut of this face gives 1.43 J/m², as the mean of its two sides."]}, "run_times": {"this_property": ["The learned potential PET-OMat, first guess at the structure, which DFT may not use (6 atoms): 10 s on 4 vCPUs (AMD EPYC).", "The learned potential PET-OMat, screening and relaxations of candidate slabs, 3 runs (at most 112 atoms): from 57 s (1 face) to 2.6 min (7 faces) on 16 vCPUs (AMD EPYC), summing to 4.5 min.", "Our DFT code, r²SCAN relaxation in a fixed cell, 3 runs (cell with vacuum, 4 steps): from 23 s (24 atoms, 64 k-points) to 62 s (30 atoms, 48 k-points) on 16 vCPUs (AMD EPYC), summing to 2.0 min.", "Our DFT code, r²SCAN relaxation in a fixed cell (48 atoms, 32 k-points, cell with vacuum, 4 steps): 6 s on one H100 GPU.", "Our DFT code, r²SCAN single point, 5 runs: from 53 s (6 atoms, 1,936 k-points) to 3.4 min (48 atoms, 66 k-points, cell with vacuum) on 4 vCPUs, summing to 10 min.", "Our DFT code, r²SCAN single point, 2 runs: 58 s (12 atoms, 1,254 k-points) and 97 s (30 atoms, 88 k-points, cell with vacuum) on 16 vCPUs (AMD EPYC).", "Our DFT code, r²SCAN relaxation in a fixed cell, 4 runs (cell with vacuum, 4 steps): from 41 s (48 atoms, 36 k-points) to 2.5 min (60 atoms, 24 k-points) on 16 vCPUs (AMD EPYC), summing to 5.0 min.", "Our DFT code, r²SCAN single point, 6 runs: from 41 s (12 atoms, 1,216 k-points) to 3.2 min (60 atoms, 48 k-points, cell with vacuum) on 16 vCPUs (AMD EPYC), summing to 8.3 min.", "Our DFT code, r²SCAN single point (6 atoms, 2,299 k-points): 92 s on 4 vCPUs (AMD EPYC).", "Together these used 6.8 vCPU-hours and 6 s of an H100.", "These runs were for 8 cuts of its faces together."]}}